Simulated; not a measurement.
{"formula": "ZrV4Mn5", "space_group": "P4/mmm", "property": "optical response and colour of a metal", "method": {"name": "r²SCAN", "program": "dft", "known_error": "In our tests on 21 metals, its reflectance near 633 nm missed the measured one by 4 percentage points in the median, but by 19 to 28 in copper, TiN and AuAl₂, and in an earlier test by 38 in VN."}, "notes": ["The spectrum is that of independent particles, without local fields or spin–orbit coupling. The free electrons' damping isn't calculated, but taken as 0.1 eV. The transitions between bands are smeared by 0.1 eV, and their lifetimes, which would smooth peaks and dips, are left out.", "A reflectance is a flat surface's at normal incidence, and the colour is that of its mirror reflection in daylight. They and ε are means over polarisations. The film is free-standing and has that mean ε, and the sunlight is AM1.5G. The sphere is far smaller than the wavelength, and a value for a range is a mean over photon energy. The dip is the lowest clear local minimum from 390 to 750 nm, and its place is only rough.", "These are the figures of the magnetic order that is given, and can change much with that order. The plasma energy and colour can be far off if the moments are false.", "The lowest plasmon is taken as the first energy at which ε₁ rises through zero with an ε₂ under 2, or under 5 if that zero is sharp. The strongest peak of energy loss can lie far higher. Over 8 eV ε₁ often grazes zero, so the plasmon can be many eV wide, and another zero could have counted. Its energy hasn't been tested against measurement.", "The remaining notes are on the crystal's structure and ground state.", "r²SCAN can give a metal moments that are too large, or that the real one lacks, and can choose the wrong order.", "r²SCAN's large moments on V or Mn made several metals' volumes over 5% too large in our tests."], "structure": {"cell": {"a": 3.022, "c": 15.847}, "sites": [["Zr", "1a", 0, 0, 0], ["V", "2g", 0, 0, 0.2165], ["V", "2g", 0, 0, 0.406], ["Mn", "1d", 0.5, 0.5, 0.5], ["Mn", "2h", 0.5, 0.5, 0.1293], ["Mn", "2h", 0.5, 0.5, 0.313]], "relaxed_in": "r²SCAN", "starting_structure": "a guess, made by putting other elements into a known structure and scaling its cell"}, "values": {"unscreened_plasma_energy_of_free_electrons_eV": 3.93, "least_unscreened_plasma_energy_over_polarisations_eV": 1.58, "polarisation_of_plasmon_and_onset": "across c", "lowest_plasmon_eV": 15.47, "interband_onset_eV": null, "reflectance_percent": {"450 nm": 48, "550 nm": 47, "633 nm": 49, "650 nm": 49}, "permittivity_at_633_nm": {"ε1": 4.4, "ε2": 18}, "dip_in_reflectance": {"wavelength_nm": 470, "reflectance_percent": 47}, "interband_ε2": {"0.5 eV": 48, "0.75 eV": 34, "1 eV": 30, "1.25 eV": 26, "1.5 eV": 22, "2 eV": 18, "3 eV": 22, "5 eV": 9.6}, "colour_CIELAB": {"L*": 75, "a*": 1, "b*": 0, "C*": 1}, "sunlight_absorbed_by_an_opaque_piece_percent": 45, "daylight_through_a_10_nm_film_percent": 25, "width_of_hyperbolic_range_eV": 0.0, "absorption_of_a_small_sphere_in_water_um2_per_um3": {"400 to 700 nm": 11, "700 to 1350 nm": 5.8}, "mean_interband_ε2_from_800_to_2500_nm": 30}, "ground_state": {"method": "r²SCAN", "program": "dft", "energy_above_hull_meV_per_atom": 17, "magnetic_order": "ferrimagnetic"}, "notes_on_the_results": {"notes": ["The free electrons' plasma energy is 3.93 eV (4.7 across c and 1.6 along c). The plasmon is given for light polarised across c, where the crystal conducts best. That polarisation's ε₁ first rises through zero at 1.26 eV, but with an ε₂ of 18 that is too damped to count as a plasmon. The lowest zero that is sharp, or has little loss, is the plasmon at 15.47 eV.", "Up to 8 eV, the mean ε₂ of the transitions between bands has a local peak of 22 at 3.1 eV. For light polarised across c, the ε₂ of the transitions between bands is already over 1 at 0.3 eV, the lowest energy that is looked at, so no onset is given. A clear window, in which it stays under 1 just above the plasmon, is looked for only where the plasmon lies under 5 eV.", "At 633 nm, depending on the polarisation, it reflects 47% across c and 52% along c, a contrast of 4 points by the unrounded values.", "The absorption of a small sphere of it in water has no strong, clear peak between 0.5 and 5 eV, but rises to 51 μm² per μm³ by 5 eV. The sphere's plasmon needs ε₁ near −3.5 and a small ε₂.", "From 0.3 eV, the lowest energy that is looked at, to 1.26 eV, ε₁ is negative for one polarisation and positive for another, and that is the widest of several such stretches. But to count as hyperbolic it has to be larger in size than ε₂ in both, and no such range is 0.05 eV wide. Within that stretch it comes nearest at 0.52 eV, where ε is −69 + 59i across c and 34 + 55i along c."]}, "run_times": {"this_property": ["r²SCAN single point with independent-particle optics (10 atoms, 576 k-points, 288-point k-mesh for the optics, 171 bands, k·p interpolation between the k-points, spin-polarised): 4.7 min on 4 vCPUs (AMD EPYC)."]}}